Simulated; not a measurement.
{"formula": "In3Sn", "space_group": "I4/mmm", "property": "Mössbauer parameters", "of": {"nucleus": "119Sn"}, "method": {"name": "r²SCAN", "program": "dft", "known_error": "In our tests its isomer shifts missed 27 measured ones by 0.12 mm/s on average, and its splittings were typically a quarter off, and too large for tin(II)."}, "notes": ["The parameters are for atoms at rest. Velocities are for the γ ray of 23.87 keV. The splitting has the sign of eQVzz, for the excited level's tabulated quadrupole moment Q of −132 mb (Stone, IAEA, INDC(NDS)-0833, 2021).", "The isomer shift is against CaSnO₃ or SnO₂, from the density at the nucleus by a straight line that is fitted to the measured shifts of 27 sites. How well it ranks similar crystals hasn't been tested.", "Spin–orbit coupling is left out, which can move the gradients at and beside In and Sn. In our tests it moved some heavy elements' by next to nothing, and Bi's in Bi₂Se₃ by over half.", "The remaining notes are on the crystal's structure and ground state.", "r²SCAN puts grey tin, the reference for Sn, about 0.1 eV per atom too far below white tin, the metal (against the real difference in Mehl et al., arXiv:2010.07168). So a metal's formation energy can be about 0.1 eV too high for each Sn atom, as our fit to measured intermetallics also finds, with a wide scatter. That changes its energy above the hull only where elemental Sn is a competing phase."], "structure": {"cell": {"a": 4.702, "c": 9.628}, "sites": [["In", "2a", 0, 0, 0], ["In", "4d", 0, 0.5, 0.25], ["Sn", "2b", 0, 0, 0.5]], "relaxed_in": "r²SCAN", "starting_structure": "a calculated one from the Alexandria database"}, "values": {"sites": {"Sn": {"isomer_shift_mm_per_s": 2.86, "quadrupole_splitting_mm_per_s": -0.16, "Vzz_1e21_V_per_m2": 1.9, "asymmetry": 0, "Vzz_axis": "along c"}}}, "ground_state": {"method": "r²SCAN", "program": "dft", "energy_above_hull_meV_per_atom": 62, "magnetic_order": "none"}, "notes_on_the_results": {"notes": ["By Löwdin's projections, Sn's valence shell holds 1.58 s and 2.26 p electrons, of which the p orbital along the axis of Vzz holds 0.73 electrons, and the two across it 0.76 each on average. These counts move charge from anions to cations, so they compare only between sites with like neighbours, and to about 0.03 electron. In our tests an imbalance of under 0.2 electron followed the gradient poorly. In a few test crystals an s electron was worth about +3.6 mm/s of shift, and a p electron −0.4."]}, "run_times": {"this_property": ["r²SCAN single point with electric field gradients (4 atoms, 9,216 k-points): 15 s on 16 vCPUs (Intel Xeon).", "r²SCAN single point with electric field gradients (4 atoms, 3,888 k-points): 30 s on 4 vCPUs (Intel Xeon).", "r²SCAN single point (4 atoms, 2,025 k-points): 22 s on 4 vCPUs (Intel Xeon).", "Together these used 7.5 vCPU-minutes."]}}